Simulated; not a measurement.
{"subject": "Diffusion of one Ti adatom on 4H-SiC(0001), with one H on each top Si atom", "series": ["Adatoms on 4H-SiC(0001), with one H on each top Si atom, in which the adatom changes"], "substrate": "The cell has C₄₈H₂₄Si₄₈ and one adatom, in 10.65 × 10.65 Å at 120°, and is 26.3 Å high. The slab was cut from the bulk crystal, with 4 bilayers and an H-capped back. The lowest bilayer and its H are held. Its lattice constants are r²SCAN+rVV10's. It ends on a hexagonally stacked bilayer, which is one of this polytype's two sorts of terrace. The clean slab was relaxed in each semilocal method, also from one random shake, which found nothing lower by over 0.02 eV.", "method": {"r²SCAN+rVV10": "Plane-wave PAW in the DFT code, with a cutoff of 510 eV (the middle of a smooth one), 2 × 2 k-points centred on Γ, Gaussian smearing of 0.01 eV extrapolated to zero, and a dipole correction. Spin is collinear, with a free moment. Each site and saddle is converged to 0.03 eV/Å on DFT's own forces, and each saddle's DFT curvature along its path is negative or nearly zero, unless a doubt says otherwise. Forces had an SCF tolerance of 1e-6 eV an atom, which is looser than the default. Each energy had the default, and the program's search for lower electronic states.", "rev-vdW-DF2": "Converged in the same way in the same cell, with a cutoff of 510 eV. Its points began at r²SCAN+rVV10's, and it had no search of its own for other sites or paths.", "PBEsol": "Converged in the same way in the same cell, with a cutoff of 510 eV. r²SCAN+rVV10's points didn't give its barriers, so it had a search of its own, from those paths.", "HSE06+D3(BJ)": "Single points on r²SCAN+rVV10's structures, at 510 eV, with the search for lower electronic states. D3 has its published weights, under which its coefficients can jump along a path, so the barriers are HSE06's without it. Only each route's highest saddle was repeated.", "search": "The learned potential PET-MAD-S v1.6.0, corrected to this case's 362 r²SCAN+rVV10 points, proposed the structures. From 6 unlike places it found 8 sites and traced 47 paths between sites. Exchange with the surface's atoms isn't covered. Every energy here is DFT's, but which sites a saddle joins, and the stability of each point in other directions, rest on that corrected potential. Two uncorrected potentials also relaxed starts on and between the surface's caps. DFT tried 2 proposals of theirs, which gave no site under the lowest until then. One more round let routes stop at minima beneath the surface that lie above the lowest site, and gave no clearly lower route on the corrected potential.", "left_out": "The energies have no zero-point or thermal part, and no spin–orbit coupling. The cell is neutral, and the surface has no defects but those named."}, "known_errors": ["Against 87 measured barriers on flat faces, mostly of metals, r²SCAN+rVV10's median error is 26% (0.08 eV), more often too high than too low, which misses our mark of 20%. Between cases that share an adatom or a substrate and differ by over 0.1 eV, it has the right order in 169 of 186 pairs, with a mean error of 47% of the mean difference. The measurements have errors too, and those of different laboratories sometimes differ severalfold. Only 9 of them aren't on metals (Ge(001), Si(001), TiO2(110), graphene), and there the median error is 31% (0.09 eV), or 26% in PBEsol.", "Against 26 measured adsorption energies of metal atoms, nearly all on metals, r²SCAN+rVV10's median error is 26% (0.53 eV; always guessing the measured median gives 15%), and it binds too strongly in 21. That misses our mark of 10%.", "A harder search from other starts, begun on another potential, was made for 19 random cases of this sort (4 slower ones, on the less symmetric faces above all, had not ended, and may do worse). It changed 1 of 18 barriers by over 0.03 eV (+0.12 eV), and 3 more had a value in only one of the searches. Rearranged structures are only met by chance, and it met one over 0.1 eV below the usual search's lowest in 4 of those cases. In one its lowest site was 0.1 eV (3%) lower.", "Thicker or wider slabs of this sort weren't tried with an adatom."], "meanings": "An adsorption energy is from the clean slab and the free atom, and is negative where the atom binds. A barrier for hopping is the highest saddle on the lowest route that was found from the adatom's lowest site to a copy of it, less that site's energy. A structure counts as rearranged, and not as a site, if an atom of the slab has left its place, or if the adatom lies over 2 Å below where it would touch the slab from above (by covalent radii). Hydrogen isn't counted in that height, and at a site the hydrogens may have turned, and one may have left its atom, by up to 4.2 Å.", "doubts": ["Some of these results are doubtful; see the notes after them."], "energies_eV": {"barrier for hopping, in the easiest direction": {"r²SCAN+rVV10": 0.649, "rev-vdW-DF2": 0.658, "HSE06": 0.545}, "adsorption energy": {"r²SCAN+rVV10": -2.044, "rev-vdW-DF2": -2.316, "PBEsol": -2.74, "HSE06+D3(BJ)": -2.22}, "adsorption energy in the rearranged structure": {"r²SCAN+rVV10": -2.044}}, "not_found": ["PBEsol has no barrier for hopping in the easiest direction, as its search ended with no route whose site and highest saddle it had both matched to converged ones."], "agreement_between_methods": ["The barrier for hopping spans 0.113 eV among these 3 methods, or 18% of their mean size.", "The adsorption energy spans 0.696 eV among these 4 methods, or 30% of their mean size.", "They agree on the sign of each energy that more than one of them gives."], "routes_in_r²SCAN+rVV10": {"barrier for hopping, in the easiest direction": "Routes of this height span the whole plane. On the corrected potential one of them has 3 moves, of 1.3, 0.5 and 1.5 Å, and advances by (0.0, 3.1) Å. At its highest saddle it is mostly the surface's atoms that move."}, "sites_and_saddles_in_r²SCAN+rVV10": {"lowest site": {"nearest_neighbours_A": "1 H at 1.76, 2 H at 1.95, 1 Si at 2.51, 1 C at 2.59, 2 Si at 2.75", "height_over_the_clean_slab's_outermost_atom_A": 0.49, "most_displaced_atom_of_the_slab": "H, by 2.69 Å, with its neighbours 1 Ti at 1.76 Å", "adatom's_Bader_charge_e": 1.32, "adatom's_Hirshfeld_moment_muB": 1.57, "cell's_moment_muB": 2.0, "highest_filled_and_lowest_empty_level_at_the_sampled_k_points_from_the_vacuum_eV": {"r²SCAN+rVV10": [-5.13, -3.88], "HSE06+D3(BJ)": [-5.8, -3.72]}, "atoms_around_the_adatom_A": "Ti 0.00 0.00 0.00; H 0.08 0.14 1.75; H 0.84 -1.69 -0.49; H -1.89 -0.12 -0.49; Si 0.85 1.47 -1.85; C -0.06 -0.11 -2.59; Si -1.84 -0.10 -2.04; Si 0.83 -1.65 -2.04; H -1.83 2.97 -0.48; H 3.49 -0.10 -0.48; H -1.82 -3.16 -0.48; C -0.05 2.99 -2.60; C 2.61 1.45 -2.60; Si -1.81 2.97 -1.97; Si 3.48 -0.08 -1.97; C -2.72 1.44 -2.59; C 2.61 -1.64 -2.59; C -2.73 -1.64 -2.59; C -0.06 -3.18 -2.60; Si -1.83 -3.17 -1.97"}, "saddle of the hop": {"energy_over_the_lowest_site_eV": 0.649, "nearest_neighbours_A": "1 H at 1.77, 2 H at 2.14, 1 Si at 2.63", "height_over_the_clean_slab's_outermost_atom_A": 0.93, "most_displaced_atom_of_the_slab": "H, by 2.41 Å, with its neighbours 1 Ti at 1.77 Å", "adatom's_Bader_charge_e": 1.26, "adatom's_Hirshfeld_moment_muB": 1.76, "cell's_moment_muB": 2.0, "highest_filled_and_lowest_empty_level_at_the_sampled_k_points_from_the_vacuum_eV": {"r²SCAN+rVV10": [-4.76, -3.57], "HSE06+D3(BJ)": [-5.32, -3.32]}, "adatom's_rough_share_of_the_motion_along_the_path": 0.0, "atoms_around_the_adatom_A": "Ti 0.00 0.00 0.00; H 1.00 0.00 1.46; H -1.28 1.44 -0.93; H -1.27 -1.45 -0.93; Si 1.29 -0.01 -2.29; Si -1.31 1.51 -2.48; Si -1.31 -1.53 -2.48; H 1.30 3.04 -0.93; H 1.30 -3.06 -0.93; C 0.45 1.54 -3.07; C 0.45 -1.56 -3.07; C -2.22 -0.01 -3.05; H -3.97 -0.01 -0.93; Si 1.32 3.06 -2.43; Si 1.32 -3.08 -2.43"}, "other site 1": {"energy_over_the_lowest_site_eV": 0.578, "nearest_neighbours_A": "1 H at 1.76, 1 H at 1.91, 1 H at 1.97, 1 C at 2.39, 1 Si at 2.42, 2 Si at 2.60", "height_over_the_clean_slab's_outermost_atom_A": 0.3, "most_displaced_atom_of_the_slab": "H, by 1.64 Å, with its neighbours 1 Ti at 1.76 Å", "adatom's_Bader_charge_e": 1.13, "adatom's_Hirshfeld_moment_muB": 1.61, "cell's_moment_muB": 2.0, "highest_filled_and_lowest_empty_level_at_the_sampled_k_points_from_the_vacuum_eV": {"r²SCAN+rVV10": [-3.86, -2.62]}, "atoms_around_the_adatom_A": "Ti 0.00 0.00 0.00; H -0.81 1.52 -0.34; H -1.85 -0.36 -0.29; H 0.92 -1.72 -0.28; C -0.06 -0.05 -2.39; Si 0.85 1.53 -1.67; Si -1.85 -0.04 -1.83; Si 0.85 -1.61 -1.86; H 3.48 -0.04 -0.30; H -1.83 -3.09 -0.31; H -1.96 3.24 -0.29; C -0.05 3.05 -2.38; C 2.62 1.51 -2.42; C 2.62 -1.58 -2.42; Si 3.48 -0.02 -1.80; C -2.73 1.51 -2.38; C -0.06 -3.13 -2.42; Si -1.83 3.05 -1.75; C -2.73 -1.58 -2.42; Si -1.83 -3.11 -1.80"}, "other site 2": {"energy_over_the_lowest_site_eV": 0.585, "nearest_neighbours_A": "1 H at 1.71, 1 H at 1.74, 1 H at 1.92, 1 Si at 2.46, 1 C at 2.51, 1 Si at 2.55, 1 Si at 2.72", "height_over_the_clean_slab's_outermost_atom_A": 0.38, "most_displaced_atom_of_the_slab": "H, by 2.68 Å, with its neighbours 1 Ti at 1.74 Å", "adatom's_Bader_charge_e": 1.47, "adatom's_Hirshfeld_moment_muB": 0.0, "highest_filled_and_lowest_empty_level_at_the_sampled_k_points_from_the_vacuum_eV": {"r²SCAN+rVV10": [-5.69, -4.17]}, "atoms_around_the_adatom_A": "Ti 0.00 0.00 0.00; H 1.61 -0.16 -0.56; H -0.12 -0.64 1.61; H 0.60 1.78 -0.38; Si 0.92 -1.40 -1.80; C 0.03 0.15 -2.50; Si -1.76 0.13 -1.84; Si 0.92 1.67 -1.94; H -1.74 -2.93 -0.37; H -1.73 3.20 -0.38; H 3.71 0.14 -0.37; C 0.04 -2.95 -2.49; Si -1.73 -2.94 -1.86; C -2.63 -1.41 -2.49; C 2.70 -1.41 -2.47; C -2.64 1.67 -2.48; C 2.70 1.67 -2.46; Si 3.60 0.12 -1.85; C 0.04 3.22 -2.49; Si -1.74 3.21 -1.87"}, "rearranged structure": {"energy_over_the_lowest_site_eV": 0.0, "nearest_neighbours_A": "1 H at 1.76, 1 H at 1.95, 1 H at 1.96, 1 Si at 2.51, 1 C at 2.59, 2 Si at 2.76", "height_over_the_clean_slab's_outermost_atom_A": 0.49, "most_displaced_atom_of_the_slab": "H, by 3.13 Å, with its neighbours 1 Si at 1.55, 1 Ti at 1.95 Å", "adatom's_Bader_charge_e": 1.32, "adatom's_Hirshfeld_moment_muB": 1.57, "cell's_moment_muB": 2.0, "highest_filled_and_lowest_empty_level_at_the_sampled_k_points_from_the_vacuum_eV": {"r²SCAN+rVV10": [-5.12, -3.88]}, "atoms_around_the_adatom_A": "Ti 0.00 0.00 0.00; H -0.19 -0.01 1.75; H 1.04 -1.58 -0.49; H 1.04 1.58 -0.49; Si -1.69 0.00 -1.86; C 0.13 0.00 -2.59; Si 1.01 -1.54 -2.05; Si 1.01 1.55 -2.05; H -1.65 -3.07 -0.48; H -1.66 3.07 -0.48; H 3.65 0.00 -0.49; C -2.56 -1.53 -2.60; C -2.56 1.54 -2.60; Si -1.67 -3.06 -1.97; Si -1.67 3.06 -1.97; C 0.12 -3.08 -2.60; C 0.12 3.08 -2.60; C 2.79 -1.54 -2.60; C 2.79 1.55 -2.60; Si 3.67 0.00 -1.98"}}, "in_the_other_searches": {"PBEsol": {"lowest site": {"nearest_neighbours_A": "1 H at 1.76, 2 H at 1.92, 1 Si at 2.49, 1 C at 2.53, 2 Si at 2.71", "size_of_the_adatom's_moment_muB": 1.45}}}, "clean_surface": {"band_edges_on_a_Γ_centred_3x3_mesh_from_the_vacuum_eV": {"r²SCAN+rVV10": [-6.13, -3.29], "HSE06+D3(BJ)": [-6.49, -3.07]}, "the_same_at_the_k_points_of_the_adatom's_runs,_which_can_miss_the_edges": {"r²SCAN+rVV10": [-6.13, -3.29], "HSE06+D3(BJ)": [-6.49, -3.07]}}, "free_atom": {"moment_muB": {"r²SCAN+rVV10": 4.0, "rev-vdW-DF2": 3.5, "PBEsol": 4.0, "HSE06+D3(BJ)": 2.0}, "note": "Each is that method's lowest state, while the real atom has 2 unpaired electrons (by ASE's table)."}, "notes_on_the_results": {"doubts": ["The search in r²SCAN+rVV10 ended with a site or path that DFT hadn't converged and that might change a barrier.", "The search in PBEsol stopped at its limit of paths or time, with rival routes untraced, so a barrier may be too high, and the direction that is called the easiest is only the easiest that was found.", "In r²SCAN+rVV10 the routes are those of an earlier round of the search. The last round's corrected potential lost one of them, or put its site or top at a point that DFT hadn't converged, within 0.1 eV.", "In r²SCAN+rVV10 a path between sites that is lower than the hop leads down into a rearranged structure, on the corrected potential. It wasn't counted as a hop, so the atom may well sink or react before it hops, and no rates are given.", "At the lowest site one Si–H bond has gone from 1.49 to 3.92 Å, with that H 1.76 Å from the adatom. So the adsorption energy includes a partial or whole reaction with the surface, and a hop may break and remake such bonds. Routes on which the atom carries that H away weren't counted, and may be far easier."]}, "run_times": ["r²SCAN+rVV10 relaxation of a clean slab (120 atoms): 69 s on 16 vCPUs (AMD EPYC).", "search for sites and paths on the learned potential PET-MAD-S v1.6.0 (121 atoms): 248 s on 16 vCPUs (AMD EPYC).", "r²SCAN+rVV10 single points that steer the search in the DFT code, 26 runs (121 atoms): 89 to 536 s each on 16 vCPUs (AMD EPYC, AMD EPYC 9755, Intel Xeon, Intel Xeon 6975P-C).", "search for sites and paths on the learned potential PET-MAD-S v1.6.0, corrected to the DFT points so far, 21 runs (121 atoms): 670 to 20,715 s each on 16 vCPUs (AMD EPYC, Intel Xeon).", "r²SCAN+rVV10 points that settle a minimum, and its search for lower states, in the DFT code, 2 runs (121 atoms): 359 to 1,532 s each on 16 vCPUs (AMD EPYC, Intel Xeon).", "r²SCAN+rVV10 points that settle a saddle, and its search for lower states, in the DFT code, 11 runs (121 atoms): 238 to 3,826 s each on 16 vCPUs (AMD EPYC, Intel Xeon).", "search for sites between the caps, on the learned potential PET-MAD-S v1.6.0 (121 atoms): 64 s on 16 vCPUs (AMD EPYC).", "search for sites between the caps, on the learned potential PET-OMat-S v1.0.0 (121 atoms): 64 s on 16 vCPUs (AMD EPYC).", "r²SCAN+rVV10 single points that steer the search in the DFT code, 52 runs (121 atoms): 12 to 31 s each on one H100.", "r²SCAN+rVV10 points that settle a saddle, and its search for lower states, in the DFT code, 18 runs (121 atoms): 38 to 295 s each on one H100.", "r²SCAN+rVV10 points that settle a minimum, and its search for lower states, in the DFT code, 5 runs (121 atoms): 44 to 108 s each on one H100.", "r²SCAN+rVV10 single point of a clean slab, with the search for lower states, in the DFT code (120 atoms): 82 s on 16 vCPUs (AMD EPYC).", "r²SCAN+rVV10 states of a free atom in the DFT code (1 atoms): 75 s on 8 vCPUs (AMD EPYC).", "r²SCAN+rVV10 single point of a clean slab, for its band edges, in the DFT code (120 atoms): 12 s on one H200.", "rev-vdW-DF2 relaxation of a clean slab, 2 runs (120 atoms): 32 to 186 s each on 16 vCPUs (Intel Xeon, Intel Xeon 6975P-C).", "rev-vdW-DF2 single point of a clean slab, with the search for lower states, in the DFT code (120 atoms): 129 s on 16 vCPUs (Intel Xeon).", "rev-vdW-DF2 states of a free atom in the DFT code (1 atoms): 124 s on 8 vCPUs (AMD EPYC).", "rev-vdW-DF2 points that settle a minimum, and its search for lower states, in the DFT code (121 atoms): 40 s on one H100.", "rev-vdW-DF2 points that settle a saddle, and its search for lower states, in the DFT code (121 atoms): 107 s on one H100.", "PBEsol relaxation of a clean slab, 2 runs (120 atoms): 14 to 62 s each on 16 vCPUs (AMD EPYC, Intel Xeon 6975P-C).", "PBEsol single point of a clean slab, with the search for lower states, in the DFT code (120 atoms): 102 s on 16 vCPUs (Intel Xeon).", "PBEsol states of a free atom in the DFT code (1 atoms): 69 s on 8 vCPUs (AMD EPYC).", "PBEsol points that settle a minimum, and its search for lower states, in the DFT code, 3 runs (121 atoms): 33 to 46 s each on one H100.", "PBEsol points that settle a saddle, and its search for lower states, in the DFT code, 2 runs (121 atoms): 39 to 45 s each on one H100.", "PBEsol single points that steer the search in the DFT code, 20 runs (121 atoms): 14 to 24 s each on one H100.", "HSE06+D3(BJ) single point of a clean slab, with the search for lower states, in the DFT code (120 atoms): 382 s on 32 vCPUs (AMD EPYC).", "HSE06+D3(BJ) states of a free atom in the DFT code (1 atoms): 41 s on 8 vCPUs (AMD EPYC).", "HSE06+D3(BJ) single point of a clean slab, for its band edges, in the DFT code (120 atoms): 96 s on 32 vCPUs (AMD EPYC 9755).", "HSE06+D3(BJ) single points, with the search for lower states, in the DFT code (121 atoms): 87 s on one H100."]}